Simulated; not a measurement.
{"formula": "MgZnSe2", "space_group": "P3m1", "property": "point defect", "of": {"defect": "Mn on Mg's site"}, "method": {"name": "HSE06 supercell at one k-point, with the atoms held where r²SCAN+rVV10 left them after a search in PBEsol, and corrected for its size", "program": "VASP 6.6.1, with our DFT code for the band gap and the permittivities, and pydefect 0.10.1 for the correction", "known_error": "Twelve levels of V to Ni in five semiconductors, none an oxide or halide, lay 0.2 eV too near the valence band on average and up to 0.75."}, "notes": ["Charges from +3 to −1 were calculated, in a supercell of 48 atoms whose images lie 10.6 Å apart. There, at one mean-value k-point, away from Γ, VASP relaxed 27 defect structures with PBEsol, and then, with r²SCAN+rVV10, the best at each charge that the defect held. A relaxation stops, often at its first step in the second functional, once it is predicted to gain under 4 meV more in the first or 8 meV in the second, and that gain is counted. One that runs out of steps may have up to 50 meV left. The size correction (after Kumagai and Oba) uses a static permittivity of 8.0 to 8.1 by axis.", "Where Mn has a partly filled d or f shell, its levels are less sure, since its structures and spins come from semilocal functionals, and a hybrid too can misplace such a shell.", "Only the nearest neighbours are listed, so longer bonds may be left out.", "The remaining notes are on the crystal's structure and ground state.", "The gap in r²SCAN+rVV10 is typically 20 to 30% too narrow, by our tests."], "caution": "Some of these results are doubtful; see the notes after them.", "values": {"host_band_gap_eV": 2.77, "stable_charges": [0], "transition_levels": []}, "structure": {"cell": {"a": 4.086, "c": 6.706}, "sites": [["Mg", "1a", 0, 0, 0], ["Zn", "1b", "1/3", "2/3", 0.4989], ["Se", "1a", 0, 0, 0.6157], ["Se", "1b", "1/3", "2/3", 0.1341]], "relaxed_in": "r²SCAN+rVV10", "starting_structure": "a calculated one from the Open Quantum Materials Database"}, "ground_state": {"method": "r²SCAN+rVV10", "program": "our DFT code", "energy_above_hull_meV_per_atom": 33, "magnetic_order": "none"}, "notes_on_the_results": {"notes": ["VASP then ran HSE06 on two of the defect's structures and on the perfect cell, with the atoms held. Those are the states that were stable in r²SCAN or might become so, with any other spin that lay lowest in PBEsol but that neither of the two could hold, and the hybrid hasn't tested any other charge. The valence-band top is the perfect cell's highest level, moved by r²SCAN's step from its k-point to the true top, and the gap of 2.8 eV is HSE06's by our DFT code.", "The defect is neutral at every Fermi level, with no level found in the gap. No positive state was found to be stable in the gap (though the crossing (+1/0) lies only 0.09 eV inside the valence band). No negative state was found to be stable in the gap.", "Counting from the valence-band top, the study from r²SCAN+rVV10's energies, in the same gap, has no level in the gap.", "At a charge of 0, with five unpaired electrons and 98% of the atoms' spin on one Mn, it has 4 Se at 2.53 to 2.55 Å, where Mg had 4 Se at 2.52 to 2.58 Å.", "HSE06 often makes so wide a gap too narrow, by a few tenths of an eV or, in the widest, by over 2 eV, so levels may lie further from one edge or both than is given, and one just inside the true gap may be missed.", "The remaining notes are on the crystal's structure and ground state.", "Another structure of this formula, one from Alexandria in space group Pna2_1, lies 9 meV per atom below the crystal."]}, "run_times": {"this_property": ["Our DFT code, r²SCAN single point, 2 runs (4 atoms): 5 s (450 k-points) and 6 s (144 k-points) on 4 vCPUs (AMD EPYC).", "Our DFT code, r²SCAN single point with band energies, 2 runs (4 atoms, 144 k-points): 4 s (bands at 4 k-points) and 6 s (bands at 82 k-points) on 4 vCPUs (AMD EPYC).", "Our DFT code, HSE06 single point (4 atoms, 144 k-points): 14 s on 16 vCPUs (AMD EPYC).", "Our DFT code, r²SCAN single point with band energies (4 atoms, 240 k-points, bands at 4 k-points): 7 s on 4 vCPUs (AMD EPYC).", "Our DFT code, r²SCAN DFPT Γ-point phonons, permittivity and Born charges with their ground state (4 atoms, 196 k-points, further k-points of its own for the field's response): 58 s on 4 vCPUs (AMD EPYC).", "pydefect, finite-size charge corrections, 28 runs: 2 to 3 s each on 4 vCPUs (AMD EPYC), summing to 57 s.", "Its runs, timed or not, include those on the perfect crystal, and the semilocal search for the defect's structures."]}}